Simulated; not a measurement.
{"series": "A free film of a compound in the phase polar orthorhombic (Pca2₁) with (111) faces, 6 layers of cations thick, at its crystal's own lattice, with 1 × (OH⁻ added on the polarisation's positive face and H⁺ added on its negative one) in the cell, doped with 1 × (2 Gd for the host's cation and 1 O vacancy) in the cell", "what_changes": "the compound", "about": "These values are gathered from the members' own records, and the series may have further members that aren't given here. A pair of members is compared in the methods that have both. The methods disagree on it if two put it in opposite orders, each by more than any stated margin, and it's otherwise too close to tell if one is within that margin. Signs are counted likewise. A percentage is null where the mean size is within the margin. Agreement between methods doesn't show that they're right.", "quantities": [{"quantity": "the segregation energy from the middle to the top layer, in eV for each atom of the first-named dopant", "methods_and_checks": ["Single points, in VASP unless another code is named, on r²SCAN+rVV10 structures that the learned potential PET-MAD searched, at 0 K with static nuclei. One-shot HSE06 is HSE06's energy and levels on r²SCAN+rVV10's orbitals, without self-consistency. Each member is in the lowest form that was found to keep its phase and its dopants' depth, and their sites in those needn't be alike. r²SCAN+rVV10's segregation energies, against 4 estimated from annealed surfaces (Y in ZrO2 and Al2O3, Ca in MgO and Mg in Al2O3): 143% off on average (our mark is 50%), and 3 are too large in size; 4 of 4 have the right sign. This missed our marks. Their trends across dopants, and the solution energies, are unchecked. A search with twice the effort, from another seed, found a lower form, by over 0.05 eV a cell, in 3 of 35 of the dopants' depths that keep their phase. The largest gain was 1.05 eV a cell, or 70% of their mean solution energy."], "members": [{"member": "HfO2", "note": "Its record lists doubts. Its top is the polarisation's negative face.", "r²SCAN+rVV10": -0.871, "r²SCAN": -0.811, "PBEsol": -0.735, "LDA": -0.767, "one-shot HSE06": -0.768}, {"member": "ZrO2", "note": "Its record lists doubts. Its top is the polarisation's negative face.", "r²SCAN+rVV10": -0.667, "r²SCAN": -0.636, "PBEsol": -0.603, "LDA": -0.615, "one-shot HSE06": -0.651}, {"member": "Hf0.5Zr0.5O2", "note": "Its record lists doubts. Its top is the polarisation's negative face.", "r²SCAN+rVV10": -0.798, "r²SCAN": -0.75, "PBEsol": -0.696, "LDA": -0.716, "one-shot HSE06": -0.732}], "agreement": {"margin": 0.03, "all methods": {"on_each_member's_sign": {"agree": 3, "disagree": 0}, "on_each_pair's_order": {"agree": 3, "disagree": 0}}, "r²SCAN against r²SCAN+rVV10": {"on_each_member's_sign": {"agree": 3, "disagree": 0}, "on_each_pair's_order": {"agree": 3, "disagree": 0}, "mean_difference": 0.0463, "mean_absolute_difference_as_percent_of_the_mean_size": 6.0, "mean_absolute_difference_in_changes_between_members_as_percent_of_their_mean_size": 14.2}, "PBEsol against r²SCAN+rVV10": {"on_each_member's_sign": {"agree": 3, "disagree": 0}, "on_each_pair's_order": {"agree": 3, "disagree": 0}, "mean_difference": 0.101, "mean_absolute_difference_as_percent_of_the_mean_size": 12.9, "mean_absolute_difference_in_changes_between_members_as_percent_of_their_mean_size": 35.3}, "LDA against r²SCAN+rVV10": {"on_each_member's_sign": {"agree": 3, "disagree": 0}, "on_each_pair's_order": {"agree": 3, "disagree": 0}, "mean_difference": 0.0793, "mean_absolute_difference_as_percent_of_the_mean_size": 10.2, "mean_absolute_difference_in_changes_between_members_as_percent_of_their_mean_size": 25.5}, "one-shot HSE06 against r²SCAN+rVV10": {"on_each_member's_sign": {"agree": 3, "disagree": 0}, "on_each_pair's_order": {"agree": 3, "disagree": 0}, "mean_difference": 0.0617, "mean_absolute_difference_as_percent_of_the_mean_size": 7.9, "mean_absolute_difference_in_changes_between_members_as_percent_of_their_mean_size": 42.6}}}, {"quantity": "the segregation energy from the middle to the bottom layer, in eV for each atom of the first-named dopant", "methods_and_checks": ["Single points, in VASP unless another code is named, on r²SCAN+rVV10 structures that the learned potential PET-MAD searched, at 0 K with static nuclei. One-shot HSE06 is HSE06's energy and levels on r²SCAN+rVV10's orbitals, without self-consistency. Each member is in the lowest form that was found to keep its phase and its dopants' depth, and their sites in those needn't be alike. r²SCAN+rVV10's segregation energies, against 4 estimated from annealed surfaces (Y in ZrO2 and Al2O3, Ca in MgO and Mg in Al2O3): 143% off on average (our mark is 50%), and 3 are too large in size; 4 of 4 have the right sign. This missed our marks. Their trends across dopants, and the solution energies, are unchecked. A search with twice the effort, from another seed, found a lower form, by over 0.05 eV a cell, in 3 of 35 of the dopants' depths that keep their phase. The largest gain was 1.05 eV a cell, or 70% of their mean solution energy."], "members": [{"member": "HfO2", "note": "Its record lists doubts. Its top is the polarisation's negative face.", "r²SCAN+rVV10": -1.312, "r²SCAN": -1.268, "PBEsol": -1.154, "LDA": -1.193, "one-shot HSE06": -1.259}, {"member": "ZrO2", "note": "Its record lists doubts. Its top is the polarisation's negative face.", "r²SCAN+rVV10": -1.051, "r²SCAN": -1.034, "PBEsol": -0.967, "LDA": -0.972, "one-shot HSE06": -1.092}, {"member": "Hf0.5Zr0.5O2", "note": "Its record lists doubts. Its top is the polarisation's negative face.", "r²SCAN+rVV10": -1.192, "r²SCAN": -1.157, "PBEsol": -1.065, "LDA": -1.091, "one-shot HSE06": -1.176}], "agreement": {"margin": 0.03, "all methods": {"on_each_member's_sign": {"agree": 3, "disagree": 0}, "on_each_pair's_order": {"agree": 3, "disagree": 0}}, "r²SCAN against r²SCAN+rVV10": {"on_each_member's_sign": {"agree": 3, "disagree": 0}, "on_each_pair's_order": {"agree": 3, "disagree": 0}, "mean_difference": 0.032, "mean_absolute_difference_as_percent_of_the_mean_size": 2.7, "mean_absolute_difference_in_changes_between_members_as_percent_of_their_mean_size": 10.3}, "PBEsol against r²SCAN+rVV10": {"on_each_member's_sign": {"agree": 3, "disagree": 0}, "on_each_pair's_order": {"agree": 3, "disagree": 0}, "mean_difference": 0.123, "mean_absolute_difference_as_percent_of_the_mean_size": 10.4, "mean_absolute_difference_in_changes_between_members_as_percent_of_their_mean_size": 28.4}, "LDA against r²SCAN+rVV10": {"on_each_member's_sign": {"agree": 3, "disagree": 0}, "on_each_pair's_order": {"agree": 3, "disagree": 0}, "mean_difference": 0.0997, "mean_absolute_difference_as_percent_of_the_mean_size": 8.4, "mean_absolute_difference_in_changes_between_members_as_percent_of_their_mean_size": 15.3}, "one-shot HSE06 against r²SCAN+rVV10": {"on_each_member's_sign": {"agree": 3, "disagree": 0}, "on_each_pair's_order": {"agree": 3, "disagree": 0}, "mean_difference": 0.00933, "mean_absolute_difference_as_percent_of_the_mean_size": 3.1, "mean_absolute_difference_in_changes_between_members_as_percent_of_their_mean_size": 36.0}}}, {"quantity": "the solution energy in the middle, against the dopants' and the host's own compounds, in eV for each atom of the first-named dopant", "methods_and_checks": ["Single points, in VASP unless another code is named, on r²SCAN+rVV10 structures that the learned potential PET-MAD searched, at 0 K with static nuclei. One-shot HSE06 is HSE06's energy and levels on r²SCAN+rVV10's orbitals, without self-consistency. Each member is in the lowest form that was found to keep its phase and its dopants' depth, and their sites in those needn't be alike. r²SCAN+rVV10's segregation energies, against 4 estimated from annealed surfaces (Y in ZrO2 and Al2O3, Ca in MgO and Mg in Al2O3): 143% off on average (our mark is 50%), and 3 are too large in size; 4 of 4 have the right sign. This missed our marks. Their trends across dopants, and the solution energies, are unchecked. A search with twice the effort, from another seed, found a lower form, by over 0.05 eV a cell, in 3 of 35 of the dopants' depths that keep their phase. The largest gain was 1.05 eV a cell, or 70% of their mean solution energy."], "members": [{"member": "HfO2", "note": "Its record lists doubts. Its top is the polarisation's negative face.", "r²SCAN+rVV10": 0.307, "r²SCAN": 0.294, "PBEsol": 0.23, "LDA": 0.165, "one-shot HSE06": 0.255}, {"member": "ZrO2", "note": "Its record lists doubts. Its top is the polarisation's negative face.", "r²SCAN+rVV10": 0.17, "r²SCAN": 0.171, "PBEsol": 0.115, "LDA": 0.045, "one-shot HSE06": 0.157}, {"member": "Hf0.5Zr0.5O2", "note": "Its record lists doubts. Its top is the polarisation's negative face.", "r²SCAN+rVV10": 0.241, "r²SCAN": 0.239, "PBEsol": 0.169, "LDA": 0.092, "one-shot HSE06": 0.207}], "agreement": {"margin": 0.03, "all methods": {"on_each_member's_sign": {"agree": 3, "disagree": 0}, "on_each_pair's_order": {"agree": 3, "disagree": 0}}, "r²SCAN against r²SCAN+rVV10": {"on_each_member's_sign": {"agree": 3, "disagree": 0}, "on_each_pair's_order": {"agree": 3, "disagree": 0}, "mean_difference": -0.00467, "mean_absolute_difference_as_percent_of_the_mean_size": 2.2, "mean_absolute_difference_in_changes_between_members_as_percent_of_their_mean_size": 10.2}, "PBEsol against r²SCAN+rVV10": {"on_each_member's_sign": {"agree": 3, "disagree": 0}, "on_each_pair's_order": {"agree": 3, "disagree": 0}, "mean_difference": -0.068, "mean_absolute_difference_as_percent_of_the_mean_size": 28.4, "mean_absolute_difference_in_changes_between_members_as_percent_of_their_mean_size": 16.1}, "LDA against r²SCAN+rVV10": {"on_each_member's_sign": {"agree": 3, "disagree": 0}, "on_each_pair's_order": {"agree": 3, "disagree": 0}, "mean_difference": -0.139, "mean_absolute_difference_as_percent_of_the_mean_size": 57.9, "mean_absolute_difference_in_changes_between_members_as_percent_of_their_mean_size": 17.5}, "one-shot HSE06 against r²SCAN+rVV10": {"on_each_member's_sign": {"agree": 3, "disagree": 0}, "on_each_pair's_order": {"agree": 3, "disagree": 0}, "mean_difference": -0.033, "mean_absolute_difference_as_percent_of_the_mean_size": 13.8, "mean_absolute_difference_in_changes_between_members_as_percent_of_their_mean_size": 28.5}}}, {"quantity": "the solution energy in the top layer, against the dopants' and the host's own compounds, in eV for each atom of the first-named dopant", "methods_and_checks": ["Single points, in VASP unless another code is named, on r²SCAN+rVV10 structures that the learned potential PET-MAD searched, at 0 K with static nuclei. One-shot HSE06 is HSE06's energy and levels on r²SCAN+rVV10's orbitals, without self-consistency. Each member is in the lowest form that was found to keep its phase and its dopants' depth, and their sites in those needn't be alike. r²SCAN+rVV10's segregation energies, against 4 estimated from annealed surfaces (Y in ZrO2 and Al2O3, Ca in MgO and Mg in Al2O3): 143% off on average (our mark is 50%), and 3 are too large in size; 4 of 4 have the right sign. This missed our marks. Their trends across dopants, and the solution energies, are unchecked. A search with twice the effort, from another seed, found a lower form, by over 0.05 eV a cell, in 3 of 35 of the dopants' depths that keep their phase. The largest gain was 1.05 eV a cell, or 70% of their mean solution energy."], "members": [{"member": "HfO2", "note": "Its record lists doubts. Its top is the polarisation's negative face.", "r²SCAN+rVV10": -0.564, "r²SCAN": -0.517, "PBEsol": -0.505, "LDA": -0.602, "one-shot HSE06": -0.513}, {"member": "ZrO2", "note": "Its record lists doubts. Its top is the polarisation's negative face.", "r²SCAN+rVV10": -0.497, "r²SCAN": -0.465, "PBEsol": -0.488, "LDA": -0.57, "one-shot HSE06": -0.494}, {"member": "Hf0.5Zr0.5O2", "note": "Its record lists doubts. Its top is the polarisation's negative face.", "r²SCAN+rVV10": -0.557, "r²SCAN": -0.511, "PBEsol": -0.527, "LDA": -0.624, "one-shot HSE06": -0.525}], "agreement": {"margin": 0.03, "all methods": {"on_each_member's_sign": {"agree": 3, "disagree": 0}, "on_each_pair's_order": {"agree": 1, "disagree": 0, "too_close_to_tell": 2}}, "r²SCAN against r²SCAN+rVV10": {"on_each_member's_sign": {"agree": 3, "disagree": 0}, "on_each_pair's_order": {"agree": 2, "disagree": 0, "too_close_to_tell": 1}, "mean_difference": 0.0417, "mean_absolute_difference_as_percent_of_the_mean_size": 7.7, "mean_absolute_difference_in_changes_between_members_as_percent_of_their_mean_size": 22.4}, "PBEsol against r²SCAN+rVV10": {"on_each_member's_sign": {"agree": 3, "disagree": 0}, "on_each_pair's_order": {"agree": 1, "disagree": 0, "too_close_to_tell": 2}, "mean_difference": 0.0327, "mean_absolute_difference_as_percent_of_the_mean_size": 6.1, "mean_absolute_difference_in_changes_between_members_as_percent_of_their_mean_size": 74.6}, "LDA against r²SCAN+rVV10": {"on_each_member's_sign": {"agree": 3, "disagree": 0}, "on_each_pair's_order": {"agree": 2, "disagree": 0, "too_close_to_tell": 1}, "mean_difference": -0.0593, "mean_absolute_difference_as_percent_of_the_mean_size": 11.0, "mean_absolute_difference_in_changes_between_members_as_percent_of_their_mean_size": 52.2}, "one-shot HSE06 against r²SCAN+rVV10": {"on_each_member's_sign": {"agree": 3, "disagree": 0}, "on_each_pair's_order": {"agree": 1, "disagree": 0, "too_close_to_tell": 2}, "mean_difference": 0.0287, "mean_absolute_difference_as_percent_of_the_mean_size": 5.3, "mean_absolute_difference_in_changes_between_members_as_percent_of_their_mean_size": 71.6}}}, {"quantity": "the change in the top's vacuum level over the bottom's, with the dopants in the top layer, in eV", "methods_and_checks": ["Single points, in VASP unless another code is named, on r²SCAN+rVV10 structures that the learned potential PET-MAD searched, at 0 K with static nuclei. One-shot HSE06 is HSE06's energy and levels on r²SCAN+rVV10's orbitals, without self-consistency. Each member is in the lowest form that was found to keep its phase and its dopants' depth, and their sites in those needn't be alike. It hasn't been checked against measurements. A search with twice the effort, from another seed, found a lower form, by over 0.05 eV a cell, in 3 of 35 of the dopants' depths that keep their phase. The largest gain was 1.05 eV a cell, or 70% of their mean solution energy. With hydrogen on the faces, the levels depend on which of several nearly tied arrangements is lowest. In 33 of our first 94 watered films with several forms, those within 0.1 eV of each other differed by over 0.5 eV in the vacuum's step, and by up to 1.9 eV, or 30% of an ionisation energy. A doped film often has several nearly tied forms, and which is lowest can change the vacuum's step by 1 eV, or as much as its whole size."], "members": [{"member": "HfO2", "note": "Its record lists doubts. Its top is the polarisation's negative face.", "r²SCAN+rVV10": -1.0, "r²SCAN": -1.0, "PBEsol": -0.95, "LDA": -0.95}, {"member": "ZrO2", "note": "Its record lists doubts. Its top is the polarisation's negative face.", "r²SCAN+rVV10": -0.73, "r²SCAN": -0.73, "PBEsol": -0.68, "LDA": -0.68}, {"member": "Hf0.5Zr0.5O2", "note": "Its record lists doubts. Its top is the polarisation's negative face.", "r²SCAN+rVV10": -0.77, "r²SCAN": -0.77, "PBEsol": -0.71, "LDA": -0.72}], "agreement": {"margin": 0.05, "all methods": {"on_each_member's_sign": {"agree": 3, "disagree": 0}, "on_each_pair's_order": {"agree": 2, "disagree": 0, "too_close_to_tell": 1}}, "r²SCAN against r²SCAN+rVV10": {"on_each_member's_sign": {"agree": 3, "disagree": 0}, "on_each_pair's_order": {"agree": 2, "disagree": 0, "too_close_to_tell": 1}, "mean_difference": 0.0, "mean_absolute_difference_as_percent_of_the_mean_size": 0.0, "mean_absolute_difference_in_changes_between_members_as_percent_of_their_mean_size": 0.0}, "PBEsol against r²SCAN+rVV10": {"on_each_member's_sign": {"agree": 3, "disagree": 0}, "on_each_pair's_order": {"agree": 2, "disagree": 0, "too_close_to_tell": 1}, "mean_difference": 0.0533, "mean_absolute_difference_as_percent_of_the_mean_size": 6.4, "mean_absolute_difference_in_changes_between_members_as_percent_of_their_mean_size": 3.7}, "LDA against r²SCAN+rVV10": {"on_each_member's_sign": {"agree": 3, "disagree": 0}, "on_each_pair's_order": {"agree": 2, "disagree": 0, "too_close_to_tell": 1}, "mean_difference": 0.05, "mean_absolute_difference_as_percent_of_the_mean_size": 6.0, "mean_absolute_difference_in_changes_between_members_as_percent_of_their_mean_size": 0.0}}}]}